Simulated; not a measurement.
{"fragment": "Ru(cyclo[C(CHCH3)CHCHCHCHCH])(CH2CHCHCH2)", "formula": "RuC12H15", "face": "Ru(10-11)", "about": "Part of a network of reactions for the thermal atomic layer deposition of Ru on itself. The slab was cut from the crystal at rev-vdW-DF2's lattice (a = 2.711, c = 4.276 Å), and is 6.5 Å thick, with its lowest 50% of atoms held. In rev-vdW-DF2 its surface energy is 10% above that of the lowest face that was tried, (0001). In rev-vdW-DF2's tests of this slab with Cl, CO and an adatom, a finer k-mesh than the energies' moved an energy of adsorption by up to 0.02 eV (1.0%), a wider cell (where the site was the same) by 0.008 eV (0.4%), and more held layers by 0.09 eV (4.8%), where the percentages are of those energies' mean size.", "method": "Plane-wave PAW DFT. rev-vdW-DF2 made the structures and vibrations, from starts that learned potentials proposed, and r²SCAN+rVV10, optB88-vdW and RPBE are single points on those structures. optB88-vdW is close kin to rev-vdW-DF2, so their agreement shows little, and RPBE has no dispersion, so it binds large fragments too weakly. A star marks what is adsorbed. Each fragment is alone in its cell on a clean face, where a film that grows is crowded and rough. Energies are electronic, with no zero-point energy unless they say so. The slab is Ru96, with its lowest 48 atoms held, in a cell of 1.59 nm² by 25 Å, with a dipole correction. Its k-mesh is 2×2 shifted for structures and 2×2 shifted for energies, which are extrapolated from a Gaussian smearing of 0.2 eV. Each energy had a search for lower electronic states. rev-vdW-DF2's also tested for a magnet, and the other methods have spin only where it found one. Free molecules and solids were relaxed in rev-vdW-DF2 too, in cells and meshes of their own, and each method has one cutoff for them and the slab. Atoms count as bonded within 1.22 times the sum of their covalent radii plus 0.1 Å, and hollows of different stacking aren't told apart. Wavenumbers are with the slab held still, so by the reduced mass the stretch of a bond to one of its atoms is too low, by up to about half where that atom is much the lighter.", "search": "The learned potential PET-MAD relaxed 112 starts, which were made by docking it at random sites. It then tried 96 changes to the lowest. Another learned potential relaxed 144 more starts. DFT relaxed 4 of the proposed structures.", "known_errors": ["Against 9 binding energies of H, O and small molecules on Ru, Rh and Ir, derived from measurements, the mean absolute error was 0.33 eV (29% of the mean size) in rev-vdW-DF2, 0.49 (43%) in r²SCAN+rVV10, 0.33 (29%) in optB88-vdW and 0.29 (25%) in RPBE. In rev-vdW-DF2, all of them were too strong. RPBE's error is mostly that of NH₃ and two alkanes, which it binds too weakly or not at all. In rev-vdW-DF2, 7 differences between them of over 0.2 eV (0.61 on average) were 25% off, and 100% had the right sign. So rev-vdW-DF2 missed our pass mark (0.2 eV and 25%, with differences under 50% off and 85% right in sign). Trends between faces are barely tested. No measured case had a halogen, a precursor or a large ligand, or was on Mo or a compound.", "In all 26 whole reactions that were checked against tabulated enthalpies (of metal halides, carbonyls and RuO₄), all four methods put the way from the gaseous precursor to the film too far uphill, by a mean 1.6 to 1.9 eV a molecule (47% to 57% of the mean size). Their spread doesn't show this error, and how it's shared among the steps is unknown.", "A random 75 early fragments were searched again, about three times as hard and from another seed. In rev-vdW-DF2 that found a state over 0.1 eV lower (3% of a mean formation energy) in 6 of them, by at most 0.8 eV. The larger ones among them had had about 50 to 65 starts on PET-MAD, where later ones have 112."], "first_starts_that_became_something_else_on_PET-MAD": {"Ru(cyclo[C(CHCH3)CHCHCHCHCH])(CH2CHCHCH)* + H*": 2, "Ru(cyclo[C(CHCH3)CHCHCHCHCH])(CH2CHCCH2)* + H*": 2, "RuH(cyclo[C(CHCH3)CHCHCHCHCH])(CH2CHCHCH)*": 2, "Ru(cyclo[C(CHCH3)CHCCHCHCH])(CH2CHCHCH2)* + H*": 1, "others": 7}, "formation_energy_eV": {"reaction": "Ru(solid) + 12 CH4(g) → Ru(cyclo[C(CHCH3)CHCHCHCHCH])(CH2CHCHCH2)* + 16.5 H2(g)", "rev-vdW-DF2": 8.1, "r²SCAN+rVV10": 9.01, "optB88-vdW": 8.2, "RPBE": 12.79, "range": "4.69 eV, 49% of their mean size (0.91 eV without RPBE)", "signs": "agree"}, "in_rev-vdW-DF2": {"bonded": "Ru to 4 Ru; C to 1 Ru (×7); C to 2 Ru", "bonds_to_the_slab_Å": {"Ru1–Ru(s)": [2.4, 2.52, 2.57, 2.67], "C7–Ru(s)": [2.29], "C9–Ru(s)": [2.18], "C16–Ru(s)": [2.15], "C19–Ru(s)": [2.17], "C21–Ru(s)": [2.24], "C23–Ru(s)": [2.41, 2.52], "C25–Ru(s)": [2.16], "C27–Ru(s)": [2.2]}, "own_bonds_Å": {"Ru1–C2": 2.14, "Ru1–C5": 2.34, "C2–C5": 1.42, "C5–C7": 1.47, "C7–C9": 1.44, "C12–C16": 1.52, "C16–C18": 1.47, "C18–C19": 1.46, "C19–C21": 1.46, "C21–C23": 1.44, "C23–C25": 1.45, "C18–C27": 1.44, "C25–C27": 1.46}, "bader_charge_e": -0.77, "bader_charges_e": {"Ru1": 0.2, "C2": -0.17, "C5": -0.09, "C7": -0.12, "C9": -0.15, "C12": 0.02, "C16": -0.16, "C18": -0.07, "C19": -0.12, "C21": -0.12, "C23": -0.12, "C25": -0.12, "C27": -0.12}, "work_function_eV": {"clean": 5.2, "with_it": 4.09}, "d_band_centre_of_the_bonded_atoms_when_clean_eV": -1.38, "largest_move_of_a_slab_atom_Å": 0.17, "wavenumbers_cm-1": "74 81 83 100 101 115 155 160 197 202 228 232 249 270 307 323 363 368 409 414 426 467 482 490 507 523 553 619 673 688 704 747 753 813 820 825 837 852 879 887 892 904 915 947 950 970 984 1026 1076 1100 1113 1123 1154 1159 1187 1246 1265 1270 1311 1329 1347 1365 1379 1381 1386 1412 1415 1425 1441 2642 2679 2902 2981 2997 2999 3007 3013 3013 3023 3038 3058 3061 3078 3087", "poses_and_their_eV_above_it_on_the_structures_mesh": [["Ru to 4 Ru; C to 1 Ru (×7); C to 2 Ru", 0.0], ["Ru to 5 Ru; C to 1 Ru (×8); C to 2 Ru", 0.19], ["Ru to 4 Ru; C to 1 Ru (×7); C to 2 Ru (×2); H to 1 Ru", 0.25], ["Ru to 4 Ru; C to 2 Ru; C to 1 Ru (×6)", 0.29]], "structure_Å": "Ru1 0.00 0.00 1.57; C2 0.68 0.82 3.43; H3 1.22 0.01 3.93; H4 -0.13 1.27 4.02; C5 1.39 1.63 2.51; H6 2.42 1.35 2.27; C7 1.06 3.04 2.24; H8 0.07 3.36 2.58; C9 2.08 4.05 2.20; H10 1.83 5.03 2.61; H11 3.12 3.74 2.37; C12 -2.91 -1.72 2.79; H13 -2.05 -2.41 2.87; H14 -3.69 -2.25 2.18; H15 -3.37 -1.61 3.79; C16 -2.48 -0.39 2.21; H17 -1.65 0.05 2.84; C18 -3.50 0.65 1.98; C19 -3.11 2.05 1.91; H20 -2.14 2.29 2.35; C21 -4.14 3.09 2.03; H22 -3.83 4.02 2.50; C23 -5.53 2.72 2.12; H24 -6.21 3.42 2.60; C25 -5.92 1.33 2.05; H26 -6.84 1.05 2.58; C27 -4.89 0.30 1.94; H28 -5.17 -0.68 2.34; Ru(s) 1.75 0.08 -0.25; Ru(s) -0.02 -1.98 -0.23; Ru(s) -0.24 1.85 0.05; Ru(s) -2.06 -0.41 0.10; Ru(s) 1.44 3.86 0.13; Ru(s) -2.89 2.20 -0.24; Ru(s) -4.94 3.90 0.10; Ru(s) -6.71 1.81 0.10; Ru(s) -4.70 0.08 -0.24"}, "notes_on_the_results": {"doubts": ["It is 0.19 eV higher in rev-vdW-DF2 in the lowest pose found with no bond past the usual limit."]}, "run_times": ["a search for a fragment's poses with the learned potential PET-MAD (124 atoms): 1,758 s on 16 vCPUs (AMD EPYC).", "relaxations with a learned potential, and not DFT (124 atoms): 39 s on one shared H100.", "rev-vdW-DF2 relaxation of a slab, 5 runs (96 to 124 atoms): 107 to 485 s each on 16 vCPUs (AMD EPYC, Intel Xeon).", "rev-vdW-DF2 single point on a slab, with a search for lower electronic states, 3 runs (96 to 124 atoms): 45 to 515 s each on 16 vCPUs (AMD EPYC, Intel Xeon).", "r²SCAN+rVV10 single point on a slab, with a search for lower electronic states, 2 runs (96 to 124 atoms): 286 to 422 s each on 16 vCPUs (AMD EPYC, Intel Xeon).", "optB88-vdW single point on a slab, with a search for lower electronic states, 2 runs (96 to 124 atoms): 58 to 120 s each on 16 vCPUs (AMD EPYC, Intel Xeon).", "RPBE single point on a slab, with a search for lower electronic states, 2 runs (96 to 124 atoms): 39 to 67 s each on 16 vCPUs (AMD EPYC).", "rev-vdW-DF2 force constants of an adsorbate by finite differences in the DFT code, 5 runs (124 atoms): 1,166 to 2,149 s each on 16 vCPUs (AMD EPYC, Intel Xeon)."]}